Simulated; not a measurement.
{"formula": "Fe(NH3)2PO4", "space_group": "Pnma", "property": "effective masses", "method": {"name": "r²SCAN+U without spin–orbit coupling or phonons, as the bare bands' conductivity masses, averaged over each edge's carriers at 300 K", "program": "The DFT code and BoltzTraP2 26.3.1"}, "notes": ["A carrier's mass is the harmonic mean over directions.", "The distance to the next band is the least at one k-point, among the states within 0.1 eV of the edge.", "The masses are averaged over magnetic domains.", "The moments are held in their order, which a real crystal may have lost at 300 K. Another order, even of nearly the same energy, can halve or double a heavy mass.", "Values are capped at 50 mₑ. A heavier mass is only rough, and the interpolation's noise can make it far too light.", "These masses can depend strongly on the U, and with the same U two codes differed by a quarter in one of our tests. Real carriers in such a crystal may hop as small polarons, which are left out.", "The remaining notes are on the crystal's structure and ground state.", "In our tests on oxides, the gap in r²SCAN with a U missed measured ones by 0.5 eV on average, and was about as often too wide as too narrow.", "r²SCAN+U can choose the wrong magnetic order, or give one to a crystal that really has none."], "caution": "Some of these results are doubtful; see the notes after them.", "structure": {"cell": {"a": 10.237, "b": 6.389, "c": 7.533}, "sites": [["Fe", "4c", 0.1561, 0.25, 0.0917], ["P", "4c", 0.3395, 0.25, 0.4597], ["O", "4c", 0.2173, 0.25, 0.3414], ["O", "4c", 0.4638, 0.25, 0.3425], ["O", "8d", 0.1619, 0.5592, 0.0842], ["N", "4c", 0.0993, 0.25, 0.814], ["N", "4c", 0.3517, 0.25, 0.9853], ["H", "4c", 0.1763, 0.25, 0.729], ["H", "4c", 0.4172, 0.25, 0.0875], ["H", "8d", 0.0437, 0.1211, 0.7908], ["H", "8d", 0.1353, 0.6212, 0.4081]], "relaxed_in": "r²SCAN+U (U = 2.5 eV on Fe)", "starting_structure": "a calculated one from the Materials Project"}, "values": {"electron_mass_mₑ": "over 50", "electron_masses_by_direction_mₑ": {"along b": 45, "along a": "over 50", "along c": "over 50"}, "electron_density_of_states_mass_mₑ": 26, "effective_density_of_conduction_states_at_300_K_per_cm3": 3.3e+21, "distance_to_the_next_conduction_band_of_its_spin_eV": 0.0, "hole_mass_mₑ": 23, "hole_masses_by_direction_mₑ": {"along a": 19, "along b": 23, "along c": 30}, "hole_density_of_states_mass_mₑ": 16, "effective_density_of_valence_states_at_300_K_per_cm3": 1.5e+21, "distance_to_the_next_valence_band_of_its_spin_eV": 0.0}, "ground_state": {"method": "r²SCAN+U", "program": "dft", "energy_above_hull_meV_per_atom": 0, "magnetic_order": "antiferromagnetic"}, "notes_on_the_results": {"notes": ["Electrons: 45.2 mₑ along b, 67 along a and 90 along c, with a harmonic mean of 63. Their density-of-states mass, with all bands and valleys, is 26.1 mₑ. At the edge's own wavevector, the next band of its spin lies 0.03 eV higher. Among the states within 0.1 eV of the edge, that vertical distance falls to zero.", "The magnetic cell is twice as large as the crystal's primitive cell. That folds the bands, so the next band can be the same one, brought from another wavevector.", "The interpolation failed our checks on a uniform k-mesh of 60 points, so these masses are from one of 160, with any finer points near the band edges.", "A check of the slopes at some points suggests that the interpolation makes the electrons about 12% too heavy."], "on_the_method": {"known_error": "We have no test on magnets or on bands as narrow as its electrons' and holes', whose masses depend strongly on the functional and the U, and whose real carriers often hop as small polarons."}}, "run_times": {"this_property": ["r²SCAN+U single point with band energies, 16 runs (112 atoms, 48 k-points, spin-polarised): from 2.2 min (bands at 21 k-points) to 7.0 min (bands at 160 k-points) on 16 vCPUs (AMD EPYC), summing to 83 min.", "BoltzTraP2, band interpolation and Boltzmann transport, 2 runs (112 atoms, 56 bands): 9 s (194 irreducible k-points) and 9 s (759 irreducible k-points) on 4 vCPUs (AMD EPYC).", "Together these used 22 vCPU-hours."]}}